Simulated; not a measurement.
{"subject": "Diffusion of one W adatom on bare NiSi(010), in the setting Pnma, whose b is the shortest axis", "series": ["Adatoms on bare NiSi(010), in the setting Pnma, whose b is the shortest axis, in which the adatom changes", "W adatoms on bare faces of compounds and semiconductors, in which the substrate changes"], "substrate": "The cell has Ni₄₀Si₄₀ and one adatom, in 10.18 × 11.09 Å at 90°, and is 22.1 Å high. The slab was cut from the bulk crystal, with 5 atomic layers. The lowest 2 are held at the bulk's places. Its lattice constants are r²SCAN+rVV10's. This five-layer slab takes a (1×2) distortion of up to 0.5 Å, which is calculated and not a measured one, and an adsorbate can change it. So a structure in which the slab's atoms have moved far can count some of that gain as binding. The clean slab was relaxed in each semilocal method, also from one random shake, which found nothing lower by over 0.02 eV.", "method": {"r²SCAN+rVV10": "Plane-wave PAW in the DFT code, with a cutoff of 510 eV (the middle of a smooth one), 3 × 3 k-points centred on Γ, Gaussian smearing of 0.15 eV extrapolated to zero, and a dipole correction. Spin is collinear, with a free moment. Each site and saddle is converged to 0.03 eV/Å on DFT's own forces, and each saddle's DFT curvature along its path is negative or nearly zero, unless a doubt says otherwise. Forces had an SCF tolerance of 1e-6 eV an atom, which is looser than the default. Each energy had the default, and the program's search for lower electronic states.", "rev-vdW-DF2": "Converged in the same way in the same cell, with a cutoff of 420 eV. Its points began at r²SCAN+rVV10's, and it had no search of its own for other sites or paths.", "RPBE": "Converged in the same way in the same cell, with a cutoff of 420 eV. Its points began at r²SCAN+rVV10's, and it had no search of its own for other sites or paths.", "search": "The learned potential PET-OMat-S v1.0.0 and then PET-OMAD-S v1.0.0, corrected to this case's 25 r²SCAN+rVV10 points, proposed the structures. From 25 unlike places it found 1 site and traced 1 path between sites. Exchange with the surface's atoms isn't covered. Every energy here is DFT's, but which sites a saddle joins, and the stability of each point in other directions, rest on that corrected potential.", "left_out": "The energies have no zero-point or thermal part, and no spin–orbit coupling. The cell is neutral, and the surface has no defects but those named."}, "known_errors": ["Against 87 measured barriers on flat faces, mostly of metals, r²SCAN+rVV10's median error is 26% (0.08 eV), more often too high than too low, which misses our mark of 20%. Between cases that share an adatom or a substrate and differ by over 0.1 eV, it has the right order in 169 of 186 pairs, with a mean error of 47% of the mean difference. The measurements have errors too, and those of different laboratories sometimes differ severalfold. Only 9 of them aren't on metals (Ge(001), Si(001), TiO2(110), graphene), and there the median error is 31% (0.09 eV), or 26% in PBEsol.", "Against 26 measured adsorption energies of metal atoms, nearly all on metals, r²SCAN+rVV10's median error is 26% (0.53 eV; always guessing the measured median gives 15%), and it binds too strongly in 21. That misses our mark of 10%.", "A harder search from other starts, begun on another potential, was made for 19 random cases of this sort (4 slower ones, on the less symmetric faces above all, had not ended, and may do worse). It changed 1 of 18 barriers by over 0.03 eV (+0.12 eV), and 3 more had a value in only one of the searches. Rearranged structures are only met by chance, and it met one over 0.1 eV below the usual search's lowest in 4 of those cases. In one its lowest site was 0.1 eV (3%) lower.", "Thicker or wider slabs of this sort weren't tried with an adatom."], "meanings": "An adsorption energy is from the clean slab and the free atom, and is negative where the atom binds. A barrier for hopping is the highest saddle on the lowest route that was found from the adatom's lowest site to a copy of it, less that site's energy. A structure counts as rearranged, and not as a site, if an atom of the slab has left its place, or if the adatom lies over 2 Å below where it would touch the slab from above (by covalent radii).", "energies_eV": {"barrier for hopping, in the easiest direction": {"r²SCAN+rVV10": 2.406, "rev-vdW-DF2": 2.492, "RPBE": 2.359}, "adsorption energy": {"r²SCAN+rVV10": -6.832, "rev-vdW-DF2": -7.312, "RPBE": -6.327}}, "not_found": ["r²SCAN+rVV10 has no barrier for hopping in any other direction, as its search found no stable site or no path for that."], "agreement_between_methods": ["The barrier for hopping spans 0.133 eV among these 3 methods, or 5% of their mean size.", "The adsorption energy spans 0.985 eV among these 3 methods, or 14% of their mean size.", "They agree on the sign of each energy that more than one of them gives."], "rates_per_second": {"about": "At 25, 100, 250 and 400 °C, for crossing one copy of that saddle from the site that its barrier counts from, by transition-state theory with no tunnelling or recrossing. Every method takes r²SCAN+rVV10's prefactors, which treat the adatom alone, on a held slab, as a quantum harmonic oscillator. The prefactors haven't been checked against measurements, and an error of 0.1 eV in a barrier changes a rate 49-fold at 25 °C and 5.6-fold at 400 °C.", "hopping, in the easiest direction": {"prefactor": "6.6e12, 6.5e12, 6.4e12, 6.4e12 (from vibrations of 4.1, 4.7 and 4.8 THz at the site, and 3.4 and 4.3 THz across the saddle)", "r²SCAN+rVV10": "1.4e-28, 2.1e-20, 4.3e-11, 6.2e-6", "rev-vdW-DF2": "4.9e-30, 1.4e-21, 6.3e-12, 1.4e-6", "RPBE": "8.8e-28, 8.9e-20, 1.2e-10, 1.4e-5", "fastest_over_slowest": "1.8e2, 63, 19, 9.9"}}, "routes_in_r²SCAN+rVV10": {"barrier for hopping, in the easiest direction": "On the corrected potential the route has 2 moves, of 3.5 and 3.5 Å, and advances by (5.1, 0.0) Å."}, "sites_and_saddles_in_r²SCAN+rVV10": {"lowest site": {"nearest_neighbours_A": "1 Si at 2.35, 1 Si at 2.42, 1 Si at 2.46, 1 Si at 2.48, 1 Ni at 2.60, 1 Ni at 2.63, 1 Ni at 2.79, 1 Ni at 2.82", "height_over_the_clean_slab's_outermost_atom_A": 0.59, "most_displaced_atom_of_the_slab": "Ni, by 0.81 Å", "adatom's_Bader_charge_e": 0.07, "adatom's_Hirshfeld_moment_muB": 0.0, "change_in_the_work_function_eV": 0.0, "atoms_around_the_adatom_A": "W 0.00 0.00 0.00; Si -0.24 -0.98 -2.12; Si -2.38 -0.02 -0.42; Si 2.41 -0.35 -0.39; Si 0.25 2.44 -0.36; Ni 1.03 -2.35 -0.42; Ni 1.22 0.94 -2.13; Ni -1.44 -2.33 -0.55; Ni -1.29 1.46 -2.04; Si 2.11 -2.45 -2.35"}, "saddle of the hop in the easiest direction": {"energy_over_the_lowest_site_eV": 2.406, "nearest_neighbours_A": "1 Si at 2.35, 1 Si at 2.39, 1 Ni at 2.93", "height_over_the_clean_slab's_outermost_atom_A": 1.47, "most_displaced_atom_of_the_slab": "Si, by 0.16 Å", "adatom's_Bader_charge_e": 0.05, "adatom's_Hirshfeld_moment_muB": 2.81, "cell's_moment_muB": 2.97, "change_in_the_work_function_eV": -0.33, "adatom's_rough_share_of_the_motion_along_the_path": 0.92, "atoms_around_the_adatom_A": "W 0.00 0.00 0.00; Si 1.32 1.34 -1.41; Si -1.41 -1.35 -1.38; Ni -0.38 0.26 -2.89; Ni -0.51 2.66 -1.46; Si 0.48 -1.95 -2.94; Ni 2.15 -0.35 -2.90; Ni 2.00 -2.78 -1.50; Ni -0.50 -3.56 -1.59; Si -2.01 1.88 -2.95; Ni -2.95 -0.34 -2.89"}}, "clean_surface": {"work_function_eV": {"r²SCAN+rVV10": 4.83, "rev-vdW-DF2": 4.97, "RPBE": 4.65}, "top_layer's_d_band_centre_from_the_Fermi_level_eV": {"r²SCAN+rVV10": {"Ni": -1.93}}}, "free_atom": {"moment_muB": {"r²SCAN+rVV10": 6.0, "rev-vdW-DF2": 6.0, "RPBE": 6.0}, "note": "Each is that method's lowest state, while the real atom has 4 unpaired electrons (by ASE's table)."}, "run_times": ["r²SCAN+rVV10 relaxation of a clean slab (80 atoms): 416 s on 16 vCPUs (AMD EPYC).", "search for sites and paths on the learned potential PET-OMat-S v1.0.0 (81 atoms): 481 s on 8 vCPUs (AMD EPYC).", "r²SCAN+rVV10 single points that steer the search in the DFT code, 6 runs (81 atoms): 157 to 364 s each on 16 vCPUs (AMD EPYC, AMD EPYC 9755, Intel Xeon, Intel Xeon Platinum 8488C).", "search for sites and paths on the learned potential PET-OMAD-S v1.0.0, corrected to the DFT points so far, 3 runs (81 atoms): 204 to 327 s each on 8 vCPUs (AMD EPYC, Intel Xeon).", "r²SCAN+rVV10 points that settle a minimum, and its search for lower states, in the DFT code, 3 runs (81 atoms): 1,172 to 2,567 s each on 16 vCPUs (AMD EPYC 9755, Intel Xeon).", "r²SCAN+rVV10 points that settle a saddle, and its search for lower states, in the DFT code (81 atoms): 945 s on 16 vCPUs (Intel Xeon 6975P-C).", "r²SCAN+rVV10 single point of a clean slab, with the search for lower states, in the DFT code (80 atoms): 361 s on 16 vCPUs (AMD EPYC).", "r²SCAN+rVV10 states of a free atom in the DFT code (1 atoms): 32 s on 8 vCPUs (AMD EPYC).", "r²SCAN+rVV10 single points for the adatom's vibrations in the DFT code, 2 runs (81 atoms): 352 to 823 s each on 16 vCPUs (Intel Xeon, Intel Xeon 6975P-C).", "rev-vdW-DF2 relaxation of a clean slab, 2 runs (80 atoms): 69 to 359 s each on 16 vCPUs (AMD EPYC).", "rev-vdW-DF2 single point of a clean slab, with the search for lower states, in the DFT code (80 atoms): 268 s on 16 vCPUs (AMD EPYC).", "rev-vdW-DF2 states of a free atom in the DFT code (1 atoms): 30 s on 8 vCPUs (AMD EPYC).", "rev-vdW-DF2 points that settle a saddle, and its search for lower states, in the DFT code (81 atoms): 832 s on 16 vCPUs (Intel Xeon 6975P-C).", "rev-vdW-DF2 points that settle a minimum, and its search for lower states, in the DFT code (81 atoms): 672 s on 16 vCPUs (AMD EPYC).", "RPBE relaxation of a clean slab, 2 runs (80 atoms): 72 to 284 s each on 16 vCPUs (AMD EPYC).", "RPBE single point of a clean slab, with the search for lower states, in the DFT code (80 atoms): 242 s on 16 vCPUs (AMD EPYC).", "RPBE states of a free atom in the DFT code (1 atoms): 13 s on 8 vCPUs (AMD EPYC).", "RPBE points that settle a saddle, and its search for lower states, in the DFT code (81 atoms): 401 s on 16 vCPUs (Intel Xeon).", "RPBE points that settle a minimum, and its search for lower states, in the DFT code (81 atoms): 494 s on 16 vCPUs (Intel Xeon 6975P-C)."]}